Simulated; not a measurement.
{"formula": "Sc3ZrCo2", "space_group": "Pmc2_1", "property": "magnetic ground state among collinear orders", "method": {"name": "r²SCAN", "program": "dft", "known_error": "On metals of V to Ni other than oxides and halides in our tests, it told rightly whether a magnet has a net moment or is an antiferromagnet in 82 of 96, made strong magnets' net moments 14% too large on average, and gave moments to 13 of 22 that have no magnetic order. Its competing phases and elements may have used any of our builds. Put on one zero, their energies agreed within 0.13 meV per atom in nine of ten, but about one magnetic run in fifty ended in another state."}, "notes": ["r²SCAN puts the magnetic metals Cr, Fe and Co too low in energy beside many of their compounds, so one that has been made can seem unstable, most of all where that element is among its competing phases."], "values": {"magnetic_order": "none", "kind_of_order_is_decided_in_this_method": true, "net_moment_μB_per_formula_unit": 0.0}, "structure": {"cell": {"a": 4.428, "b": 7.872, "c": 6.283}, "sites": [["Sc", "2a", 0, 0.0855, 0], ["Sc", "2a", 0, 0.3307, 0.377], ["Sc", "2b", 0.5, 0.1639, 0.6621], ["Zr", "2b", 0.5, 0.4199, 0.0362], ["Co", "2a", 0, 0.3459, 0.7899], ["Co", "2b", 0.5, 0.1667, 0.2481]], "relaxed_in": "r²SCAN", "starting_structure": "a calculated one from the Alexandria database"}, "ground_state": {"method": "r²SCAN", "program": "dft", "energy_above_hull_meV_per_atom": 112}, "notes_on_the_results": {"notes": ["No lower state came from starting with parallel or opposed spins."]}}